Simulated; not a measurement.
{"formula": "BaSi2", "space_group": "Pnma", "property": "surface energy and band edges", "of": {"face": "(1 0 0)", "termination": "Ba, with Si at 0.90 Å beneath it as cut"}, "method": {"name": "r²SCAN on a slab, with HSE06 for the band edges that are marked so", "program": "dft", "known_error": "In our tests on ten faces, ionisation energies were on average 0.4 eV off in HSE06 and 0.8 in r²SCAN, and up to 1.1 and 1.7 too low (MgO), and seven faces' affinities 0.3 and 0.4 eV off on average, and up to 0.9 and 1.2; the surface energy is untested."}, "notes": ["The cut isn't flat, but goes round some atoms.", "The cut breaks 22.9 Ba–Si (3.45 to 3.86 Å) bonds per nm², for the two new faces together.", "The slab is bare and stoichiometric. A learned potential (PET-OMat) chose its cut and starting positions, from which r²SCAN relaxed it, with its middle held. A reconstruction may have been missed."], "structure": {"cell": {"a": 9.019, "b": 6.762, "c": 11.605}, "sites": [["Ba", "4c", 0.0142, 0.25, 0.1923], ["Ba", "4c", 0.3418, 0.25, 0.9047], ["Si", "4c", 0.1981, 0.25, 0.4667], ["Si", "4c", 0.4142, 0.25, 0.5897], ["Si", "8d", 0.1948, 0.0733, 0.6445]], "relaxed_in": "r²SCAN", "starting_structure": "a calculated one from the Materials Project", "slab": {"atoms": 72, "thickness_A": 27.1, "surface_cell": {"a": 6.76, "b": 11.6, "gamma": 90.0}}}, "values": {"surface_energy_J_per_m2": 0.53, "ionisation_energy_eV": 2.9, "electron_affinity_eV": 1.87, "ionisation_energy_hse06_eV": 3.04, "electron_affinity_hse06_eV": 1.76, "gap_at_face_eV": 1.03, "tensile_surface_stress_averaged_over_directions_N_per_m": 0.6, "outer_atoms_move_out_from_slab_middle_A": {"Ba": -0.2}}, "measured": ["The measured electron affinity is 3.2 eV (quoted by Du et al., Journal of Applied Physics, 2014).", "A measured value depends on the face, and on how clean and flat the surface was."], "ground_state": {"method": "r²SCAN", "program": "dft", "energy_above_hull_meV_per_atom": 0, "magnetic_order": "none"}, "notes_on_the_results": {"notes": ["Another cut of this face gives 0.55 J/m².", "The remaining notes are on the crystal's structure and ground state.", "At its size, the gap in r²SCAN is typically 20 to 40% too narrow, by our tests, and can be under half the real one."]}, "run_times": {"this_property": ["The learned potential PET-OMat, first guess at the structure, which DFT may not use (24 atoms): 15 s on 4 vCPUs (AMD EPYC).", "The learned potential PET-OMat, screening and relaxations of candidate slabs, 4 runs (at most 128 atoms): from 34 s (1 face) to 6.1 min (13 faces) on 16 vCPUs, summing to 9.3 min.", "r²SCAN relaxation in a fixed cell, 8 runs (cell with vacuum): from 17 s (24 atoms, 6 k-points, 5 steps) to 41 s (72 atoms, 6 k-points, 4 steps) on 16 vCPUs (AMD EPYC), summing to 3.7 min.", "r²SCAN single point, 5 runs (24 atoms): from 14 s (4 k-points, cell with vacuum) to 28 s (9 k-points, cell with vacuum) on 4 vCPUs (AMD EPYC), summing to 96 s.", "r²SCAN single point, 10 runs (cell with vacuum): from 12 s (48 atoms, 4 k-points) to 25 s (72 atoms, 6 k-points) on 16 vCPUs (AMD EPYC), summing to 3.0 min.", "r²SCAN single point with band energies, 4 runs (cell with vacuum): from 47 s (72 atoms, 6 k-points, bands at 14 k-points) to 55 s (72 atoms, 6 k-points, bands at 12 k-points) on 16 vCPUs (AMD EPYC), summing to 3.4 min.", "r²SCAN single point with band energies, 2 runs (24 atoms, bands at 1 k-point): 13 s (12 k-points) and 18 s (24 k-points) on 4 vCPUs (AMD EPYC).", "HSE06 single point with band energies (24 atoms, 18 k-points, bands at 2 k-points): 24 s on 32 vCPUs (AMD EPYC).", "HSE06 single point, 4 runs (4 k-points, cell with vacuum): from 30 s (24 atoms) to 75 s (48 atoms) on 16 vCPUs (AMD EPYC), summing to 4.0 min.", "Together these used 6.6 vCPU-hours.", "These runs were for 4 cuts of its faces together."]}}